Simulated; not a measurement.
{"formula": "Ba2InF7", "space_group": "P2_1/c", "property": "orbital make-up of the electronic states", "method": {"name": "r²SCAN, with Löwdin's projections of the states", "program": "our DFT code", "known_error": "In our tests on 61 crystals, our DFT code and VASP agreed within 0.05 eV on a centre and 1 point on a share nine times in ten, but another choice of orbitals often changes a share by 10 to 60% of itself, and typically moves a centre by 0.1 eV, or by 0.3 for an early metal's d and 0.7 for a metal's p."}, "notes": ["Our DFT code projects the states on free atoms' orbitals, made orthogonal by Löwdin's method, and our own script averages over energy, so counts and shares are approximate.", "A shell's centre is the mean energy of the middle 80% of its filled states, over all its element's atoms, and its marks are the means around their 10% and 90% points. Its count includes its share of the bonds, so a formally empty shell has one too.", "What a shell has below the lowest energy that is counted, as in the 2s bands of N, O and F, is left out, so its count can be short.", "Energies are from the valence-band top, and states are counted down to −12 eV, or −17 for Ba 5p and In 5s. A shell may have gaps between its marks, so its centre is a mean and needn't be a level. Weight in a distant band can pull a mark far out, and the centre too.", "The shares of the highest filled and the lowest empty state are means over any states that are degenerate with them. Those within 0.3 eV can differ, since a flatter band nearby can outweigh that state.", "The empty d shell of Ba is projected on for the shares, and not for the counts.", "The d shell of Ba is wide enough to take in part of the neighbours' states, so its weight in the filled states can be too high.", "These states are calculated without spin–orbit coupling, which would split Ba 5p and In 5p.", "The remaining notes are on the crystal's structure and ground state.", "The gap of a halide in r²SCAN is typically 25 to 35% too narrow, by our tests."], "caution": "Some of these results are doubtful; see the notes after them.", "structure": {"cell": {"a": 5.736, "b": 12.905, "c": 8.69, "beta": 90.37}, "sites": [["Ba", "4e", 0.239, 0.2188, 0.4478], ["Ba", "4e", 0.241, 0.5614, 0.322], ["In", "4e", 0.2777, 0.6245, 0.7838], ["F", "4e", 0.0228, 0.6055, 0.5981], ["F", "4e", 0.0241, 0.7511, 0.8025], ["F", "4e", 0.1973, 0.6329, 0.02], ["F", "4e", 0.2132, 0.0376, 0.2796], ["F", "4e", 0.3931, 0.0737, 0.6279], ["F", "4e", 0.4837, 0.7357, 0.2971], ["F", "4e", 0.4861, 0.6067, 0.5797]], "relaxed_in": "r²SCAN", "starting_structure": "a calculated one from the Open Quantum Materials Database"}, "values": {"filled_shells": {"Ba 5p": {"electrons_per_atom": 5.9, "centre_eV": -8.15, "lower_mark_eV": -8.3, "upper_mark_eV": -6.7}, "In 5s": {"electrons_per_atom": 0.4, "centre_eV": -3.73, "lower_mark_eV": -3.8, "upper_mark_eV": -3.7}, "In 5p": {"electrons_per_atom": 0.5, "centre_eV": -2.28, "lower_mark_eV": -3.8, "upper_mark_eV": -1.6}, "F 2p": {"electrons_per_atom": 5.7, "centre_eV": -1.04, "lower_mark_eV": -2.6, "upper_mark_eV": -0.2}}, "shares_within_0.3_eV_of_the_valence_band_top_percent": {"F 2p": 97, "Ba 5d": 1, "the rest": 3}, "shares_within_0.3_eV_of_the_conduction_band_bottom_percent": {"In 5s": 36, "F 2p": 12, "Ba 5d": 2, "In 5p": 1, "the rest": 49}, "shares_of_the_highest_filled_state_percent": {"F 2p": 98, "the rest": 1}, "shares_of_the_lowest_empty_state_percent": {"In 5s": 34, "F 2p": 10, "Ba 5d": 2, "In 5p": 1, "the rest": 54}}, "ground_state": {"method": "r²SCAN", "program": "our DFT code", "energy_above_hull_meV_per_atom": 4, "magnetic_order": "none"}, "notes_on_the_results": {"notes": ["The highest energy at which Ba 5p holds most of the states is −7.88 eV, and the next band begins 3.95 eV above that.", "The rest of the states lies in shells that aren't named, such as most elements' outer s, or in no orbital, as between the atoms. At the conduction-band bottom it is so large that the named shells are a poor description. Most metals' empty p shells aren't projected on, so their neighbours' counts and shares take in part of that weight."]}, "run_times": {"this_property": ["Our DFT code, r²SCAN single point with density of states, 2 runs (40 atoms, 45 k-points, 350-point k-mesh for the density of states): 1.8 to 1.9 min each on 16 vCPUs (AMD EPYC).", "Of these, the runs added for the analysis of the shells (methods run: r²SCAN) used 30 vCPU-minutes.", "Of these, the runs added for the analysis of the band edges (methods run: r²SCAN) used 29 vCPU-minutes.", "A calculation may also rest on runs that weren't added for it."]}}